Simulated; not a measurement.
{"formula": "Th(HPO3)2", "space_group": "P-3m1", "property": "one free layer's structure and bands, and the energy to peel it off the crystal", "method": {"name": "r²SCAN+rVV10, with HSE06 for the gap that is marked so", "program": "dft", "known_error": "In our tests its exfoliation energies lay within the wide scatter of measurements for three crystals and 35% under the one measurement for a fourth, the gaps of 11 monolayers were on average a fifth narrower than tunnelling spectra give on a substrate (which itself narrows them), and the ionisation energies of three dichalcogenides were within 0.15 eV of the usual values on a substrate, so that with the narrow gaps their affinities came out 0.4 to 0.6 eV too large, while wide-gap BN's ionisation energy was 1.5 eV too small. Those tests were all without HSE06."}, "notes": ["The layer's other figures leave out spin–orbit coupling.", "The shortest contact between the crystal's layers is H–O.", "The layer was relaxed with about 14 Å of vacuum between its images, keeping its symmetry, and wasn't tested for distortions or unstable vibrations. Its cell is converged to about 0.3% by its stress, with any steps made between relaxations in fixed cells.", "The space group and the ground state are the bulk crystal's, as are the sizes of the errors in the later notes, though their warnings about the method hold for the layer too.", "The remaining notes are on the crystal's structure and ground state.", "The gap in r²SCAN+rVV10 is typically 20 to 30% too narrow, by our tests."], "caution": "Some of these results are doubtful; see the notes after them.", "values": {"exfoliation_energy_meV_per_Å2": 16.3, "exfoliation_energy_meV_per_atom": 44, "layer_band_gap_eV": 5.87, "layer_gap_is_direct": true, "layer_valence_top_at": "Γ", "layer_conduction_bottom_at": "Γ", "layer_band_gap_hse06_eV": 7.15, "layer_band_gap_with_spin_orbit_eV": 5.89, "layer_ionisation_energy_eV": 7.05, "layer_electron_affinity_eV": 1.18, "layer_magnetic_order": "none", "layer_thickness_between_outermost_nuclei_Å": 6.29, "layer_strain_when_freed_percent": -0.6, "layer_spacing_in_the_crystal_Å": 5.22, "shortest_contact_between_layers_Å": 3.05}, "structure": {"free_layer": {"layer_group_in_its_standard_setting": "p-3m1", "cell": {"a": 5.806, "b": 5.806, "gamma": 120.0}, "columns": ["element", "x", "y", "height_Å"], "atoms": [["Th", 0.0, 0.0, 0.0], ["H", 0.6667, 0.3333, -3.143], ["H", 0.3333, 0.6667, 3.143], ["P", 0.6667, 0.3333, -1.744], ["P", 0.3333, 0.6667, 1.744], ["O", 0.3766, 0.1883, -1.301], ["O", 0.8117, 0.1883, -1.301], ["O", 0.8117, 0.6234, -1.301], ["O", 0.1883, 0.3766, 1.301], ["O", 0.1883, 0.8117, 1.301], ["O", 0.6234, 0.8117, 1.301]], "relaxed_in": "r²SCAN+rVV10"}, "bulk_crystal": {"cell": {"a": 5.841, "c": 5.215}, "sites": [["Th", "1a", 0, 0, 0], ["H", "2d", "1/3", "2/3", 0.4023], ["P", "2d", "1/3", "2/3", 0.6706], ["O", "6i", 0.1893, 0.8107, 0.7572]], "relaxed_in": "r²SCAN+rVV10", "starting_structure": "a calculated one, made by putting other elements into a structure from the Materials Project or the Crystallography Open Database and relaxing it with the learned potential PET-OMat"}}, "ground_state": {"method": "r²SCAN+rVV10", "program": "dft", "energy_above_hull_meV_per_atom": 14, "magnetic_order": "none"}, "notes_on_the_results": {"notes": ["Where the edges lie is less sure than the gap, since other valleys may come close.", "In HSE06, by the DFT code, at the same positions and without spin–orbit coupling, the layer's gap is 7.15 eV, direct or nearly so. The crystal's gap in HSE06 is 6.99 eV.", "In the DFT code's r²SCAN+rVV10, the layer's gap is 5.89 eV with spin–orbit coupling and 5.87 eV without.", "The lowest empty level lies so near the vacuum's that it may be a diffuse state, which spreads out from the layer's faces. Its depth, and so the gap and the affinity, can depend much on the functional."]}, "run_times": {"this_property": ["r²SCAN+rVV10 single point, 5 runs (11 atoms): from 6 s (96 k-points) to 12 s (16 k-points, cell with vacuum) on 4 vCPUs (AMD EPYC), summing to 39 s.", "r²SCAN+rVV10 relaxation in a fixed cell, 3 runs (11 atoms, 16 k-points, cell with vacuum, 5 steps): 15 to 20 s each on 4 vCPUs (AMD EPYC), summing to 52 s.", "r²SCAN+rVV10 single point with band energies, 2 runs (11 atoms, 16 k-points, bands at 26 k-points, cell with vacuum): 7 to 13 s each on 16 vCPUs (AMD EPYC).", "r²SCAN+rVV10 single point with band energies, 2 runs (11 atoms, 16 k-points, cell with vacuum): 8 s (bands at 4 k-points) and 11 s (bands at 8 k-points) on 4 vCPUs (AMD EPYC).", "HSE06 single point with band energies, 2 runs (11 atoms, bands at 1 k-point): 10 s (48 k-points) and 12 s (16 k-points, cell with vacuum) on 16 vCPUs (AMD EPYC).", "r²SCAN+rVV10+SOC single point with band energies (11 atoms, 16 k-points, bands at 7 k-points, cell with vacuum): 8 s on 16 vCPUs (AMD EPYC).", "Together these used 21 vCPU-minutes."]}}